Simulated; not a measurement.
{"formula": "BaZrF6", "space_group": "P2_1/c", "property": "vacancy", "of": {"defect": "F vacancy", "site": ["F", "4e", 0.426, 0.6041, 0.8595], "charge": 0}, "method": {"name": "r²SCAN supercell, relaxed in a fixed cell", "program": "dft", "known_error": "In 25 pure metals the vacancy's energy was 0.3 eV from the measured one on average and up to 1.1 eV off, and five vacancies other than O's in compounds with a gap were 0.2 to 1.1 eV too low; no alloy or metallic compound was checked, and of magnetic compounds only two oxides, whose O vacancies were 0.3 and 0.9 eV too high."}, "notes": ["It is in a supercell of 96 atoms that repeats every 10.5 Å.", "In the compound the chemical potential of F is at most its element's, and wherever it is lower, the vacancy costs less by as much.", "Only the neutral defect was calculated, though in a crystal with a gap a charged one may cost less.", "An element's sites are numbered in the order in which the structure lists them.", "The remaining notes are on the crystal's structure and ground state.", "The gap of a halide in r²SCAN is typically 25 to 35% too narrow, by our tests."], "values": {"formation_energy_with_its_atom_put_in_its_element_eV": 6.21, "the_same_with_no_atom_moved_eV": 6.38, "element_as": "F₂ molecules", "change_of_net_moment_muB": 1.0}, "structure": {"cell": {"a": 6.527, "b": 9.502, "c": 9.199, "beta": 127.25}, "sites": [["Ba", "4e", 0.0892, 0.181, 0.3618], ["Zr", "4e", 0.3802, 0.5362, 0.6355], ["F", "4e", 0.0485, 0.0316, 0.8855], ["F", "4e", 0.1803, 0.719, 0.5302], ["F", "4e", 0.228, 0.04, 0.6777], ["F", "4e", 0.3371, 0.1551, 0.2106], ["F", "4e", 0.426, 0.6041, 0.8595], ["F", "4e", 0.483, 0.6234, 0.4707]], "relaxed_in": "r²SCAN", "starting_structure": "a measured one from the Crystallography Open Database"}, "ground_state": {"method": "r²SCAN", "program": "dft", "energy_above_hull_meV_per_atom": 0, "magnetic_order": "none"}, "notes_on_the_results": {"notes": ["Of the sites that DFT relaxed, the cheapest is F5.", "Relaxing moves the nearest atom, Zr, by 0.01 Å outwards.", "The crystal's gap in r²SCAN is 7.26 eV, and the vacancy leaves 1.0 electrons in it, about 5.8 eV above the valence band.", "A learned potential (PET-OMat) gave DFT its first guesses, and found no other low minimum by pushing the atoms around this vacancy. Also relaxed: F2 from the undistorted crystal, 0.05 eV higher (its largest move is F's 0.17 Å and its highest filled level lies about 5.8 eV above the valence band); F6, 0.06 eV higher (its largest move is F's 0.16 Å and its highest filled level lies about 5.5 eV above the valence band); F4, 0.08 eV higher (its largest move is F's 0.24 Å and its highest filled level lies about 5.6 eV above the valence band); F1, 0.14 eV higher; F3 from the undistorted crystal, 0.25 eV higher."]}, "run_times": {"this_property": ["The learned potential PET-OMat, relaxations of a supercell with a vacancy (95 atoms, 6 defect positions): 2.6 min on 16 vCPUs (Intel Xeon).", "r²SCAN relaxation in a fixed cell, 17 runs (6 k-points): from 28 s (95 atoms, 6 steps) to 4.5 min (95 atoms, 9 steps) on 16 vCPUs, summing to 25 min.", "r²SCAN single point, 29 runs: from 13 s (32 atoms, 54 k-points) to 3.3 min (95 atoms, 18 k-points, spin-polarised) on 16 vCPUs, summing to 36 min.", "r²SCAN single point (32 atoms, 18 k-points): 15 s on 4 vCPUs (Intel Xeon).", "Together these used 17 vCPU-hours.", "Its runs, timed or not, include those on the perfect crystal, but not any shared ones behind its element's energy."]}}